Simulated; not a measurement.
{"formula": "Y5Ge4", "space_group": "Cmce", "property": "relaxed structure and formation energy", "method": {"name": "r²SCAN", "program": "dft", "known_error": "On alloys and other crystals with few anions or none in our tests, it missed measured formation enthalpies by 0.05 eV per atom and volumes by 1.5% on average. Its competing phases and elements may have used any of our builds. Put on one zero, their energies agreed within 0.13 meV per atom in nine of ten, but about one magnetic run in fifty ended in another state."}, "notes": ["The hull is built from a list of measured and predicted phases of these elements, in the same method. Most of those were relaxed by a learned potential and then loosely by DFT, which in a few left the potential's cell as it was.", "In our tests the cohesive energies of 22 transition metals missed by 0.4 eV per atom on average, and a compound carries its elements' errors in proportion.", "The states at the Fermi level are averaged over about 0.1 eV.", "A label such as Y1 counts that element's sites, in the structure's order.", "The formation energy is relative to hcp Y (ferromagnetic in r²SCAN, unlike the real metal; the moments lower that metal by about 40 meV per Y atom) and diamond Ge."], "values": {"formation_energy_eV_per_atom": -0.995, "energy_above_hull_meV_per_atom": 10, "cohesive_energy_eV_per_atom": 5.01, "band_gap_eV": 0.0, "states_at_fermi_level_per_eV_per_atom": 0.43, "unenhanced_sommerfeld_coefficient_mJ_per_K2_per_mol_of_atoms": 1.01, "density_g_per_cm3": 5.57, "volume_Å3_per_atom": 24.36, "magnetic_order": "none", "dimensions_of_bonding": 3, "is_polar": false, "nearest_neighbours_Å": {"Ge–Ge": 2.78, "Y–Ge": 2.97}, "neighbours": {"Y1": "6 Ge (2 at 2.99, 2 at 3.03 and 2 at 3.04 Å) and 8 Y (4 at 3.50 and 4 at 3.55 Å)", "Y2": "6 Ge at 2.97 to 3.09 Å and 4 Y at 3.50 to 3.68 Å", "Ge1": "7 Y (2 at 2.97, 3 at 2.99 and 2 at 3.04 Å)", "Ge2": "1 Ge at 2.78 Å and 8 Y at 3.02 to 3.09 Å"}, "lowest_mixture_of_other_formulas": [{"formula": "Y4Ge3", "space_group": "I-43d", "share_of_atoms": 0.778, "formation_energy_eV_per_atom": -1.013, "structure_is_by_analogy": true}, {"formula": "YGe", "space_group": "Cmcm", "share_of_atoms": 0.222, "formation_energy_eV_per_atom": -0.977, "structure_is_from": "the Materials Project"}], "energy_above_that_mixture_meV_per_atom": 10}, "measured": ["Measured on Y5Ge4 (Pnma): volume 24.04 Å³/atom (298 K, diffraction)."], "structure": {"cell": {"a": 14.751, "b": 7.705, "c": 7.717}, "sites": [["Y", "4a", 0, 0, 0], ["Y", "16g", 0.1391, 0.1711, 0.3336], ["Ge", "8d", 0.2029, 0, 0], ["Ge", "8f", 0, 0.1271, 0.6281]], "relaxed_in": "r²SCAN", "before_relaxation": {"source": "a guess, made by putting other elements into another crystal's structure, and relaxing or resizing it with learned potentials", "space_group": "P2_1/c", "cell": {"a": 14.776, "b": 7.769, "c": 7.623, "beta": 94.04}, "sites": [["Y", "4e", 0.1002, 0.1833, 0.4855], ["Y", "4e", 0.1217, 0.6724, 0.333], ["Y", "4e", 0.252, 0.0017, 0.1823], ["Y", "4e", 0.3837, 0.6586, 0.3643], ["Y", "4e", 0.3984, 0.1751, 0.5163], ["Ge", "4e", 0.0438, 0.5276, 0.6624], ["Ge", "4e", 0.2477, 0.1363, 0.8072], ["Ge", "4e", 0.2501, 0.6178, 0.0492], ["Ge", "4e", 0.4549, 0.5308, 0.7169]]}}, "notes_on_the_results": {"notes": ["DFT reaches this structure both by itself and after a learned potential has taken the relaxation's first steps. No distortion of lower symmetry was looked for, except any that an order of spins or orbitals brings, so the crystal may be unstable against one.", "The crystal's relaxation began in space group P2_1/c with 36 atoms in the primitive cell, and ended within 0.03 Å of the higher symmetry of space group Cmce.", "Another structure of this formula, a measured one (COD 4108504) in space group Pnma, lies 1 meV per atom above the crystal, which counts as a tie, and has nearly the same volume.", "No lower state came from starting with parallel spins. The relaxation ended with a net 0.10 μB in its cell of 18 atoms, which counts as only a trace, so the final run had no spin."]}, "run_times": {"relaxation_and_ground_state": ["The learned potential PET-MAD, first guess at the structure, which DFT may not use (36 atoms): 13 s on 4 vCPUs (Intel Xeon).", "r²SCAN single point, 31 runs: from 9 s (36 atoms, 40 k-points, light settings) to 5.2 min (72 atoms, 24 k-points, spin-polarised, light settings) on 16 vCPUs, summing to 41 min.", "r²SCAN single point, 2 runs (18 atoms): 26 s (90 k-points, light settings) and 35 s (3×3×3 k-mesh, spin-polarised) on 4 vCPUs (Intel Xeon).", "r²SCAN relaxation, 10 runs: from 40 s (36 atoms, 48 k-points, 8 steps) to 2.2 min (36 atoms, 18 k-points, spin-polarised, 7 steps) on 16 vCPUs, summing to 13 min.", "r²SCAN single point with band energies (18 atoms, 5×5×5 k-mesh, bands at 122 k-points): 13 s on 16 vCPUs (AMD EPYC).", "Together these used 14 vCPU-hours."]}}